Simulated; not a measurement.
{"formula": "SrCdBi2", "space_group": "I4/mmm", "property": "Seebeck coefficient against doping and temperature", "of": {"carriers": "holes"}, "method": {"name": "Boltzmann equation at a constant relaxation time, on r²SCAN's bands with spin–orbit coupling and without rVV10", "program": "The DFT code and BoltzTraP2 26.3.1", "known_error": "In our tests on six undoped semimetals at 300 K, it had the wrong sign in four, and missed the measured coefficients by 9 to 177 μV/K. In later tests with the DFT code on ScAs and WSi₂, whose bands overlap by over 1 eV, it had the right signs, and missed their small coefficients by up to 7 μV/K. Our only test on a doped crystal whose bands overlap by over 0.1 eV in r²SCAN was Cu₃SbSe₄, which is really a semiconductor, and there it missed measured coefficients by up to 340 μV/K."}, "notes": ["BoltzTraP2 interpolated the bands from 590 k-points that symmetry leaves distinct, and misses further points near the edges by about 4 meV.", "Each mass is that of one parabolic band with as many holes and the same conductivity or Seebeck coefficient. Those are of the holes alone, and count the undoped crystal's own among them.", "The values without an axis are for grains of all orientations side by side.", "While one sign of carrier conducts, the coefficient depends on how the relaxation time changes with energy, and not on its length. The second set of values has scattering in proportion to the density of states, which in doped crystals missed measurements by more, nearly always falling short, and sometimes had the wrong sign. Among undoped semimetals it had the measured sign in CoSi, NbP, NbAs, TaAs and ScAs, but on r²SCAN's bands not in Fe₂VAl.", "Doping only moves the Fermi level in the static crystal's bands, which is crude at 10²¹ per cm³. Phonon drag and polarons are left out, and whether the crystal can be so doped or so heated isn't calculated."], "caution": "Some of these results are doubtful; see the notes after them.", "values": {"net_doping_per_cm3": [1e+18, 1e+19, 1e+20, 1e+21], "seebeck_coefficient_microvolt_per_K": {"300 K": [-90, -90, -91, 45], "600 K": [-85, -85, -82, 19], "900 K": [-75, -75, -74, -14]}, "seebeck_coefficient_with_scattering_by_density_of_states_microvolt_per_K": {"300 K": [-105, -105, -101, 21], "600 K": [-116, -116, -114, -10], "900 K": [-110, -110, -111, -52]}, "seebeck_coefficient_by_axis_microvolt_per_K": {"a": {"300 K": [-98, -99, -101, 51], "600 K": [-91, -91, -89, 20], "900 K": [-80, -80, -78, -15]}, "c": {"300 K": [48, 47, 45, -12], "600 K": [51, 51, 48, 0], "900 K": [43, 43, 41, 11]}}, "conductivity_over_relaxation_time_1e18_per_ohm_m_s": {"300 K": [84, 83, 71, 73], "600 K": [110, 110, 100, 80], "900 K": [130, 130, 130, 97]}, "conductivity_over_relaxation_time_by_axis_1e18_per_ohm_m_s": {"a": {"300 K": [120, 120, 98, 99], "600 K": [160, 160, 140, 110], "900 K": [190, 190, 180, 140]}, "c": {"300 K": [14, 15, 16, 22], "600 K": [15, 15, 16, 20], "900 K": [14, 14, 15, 18]}}, "undoped_seebeck_coefficient_microvolt_per_K": {"300 K": -90, "600 K": -85, "900 K": -75}, "undoped_seebeck_coefficient_with_scattering_by_density_of_states_microvolt_per_K": {"300 K": -105, "600 K": -116, "900 K": -110}, "undoped_seebeck_coefficient_by_axis_microvolt_per_K": {"a": {"300 K": -98, "600 K": -91, "900 K": -80}, "c": {"300 K": 48, "600 K": 51, "900 K": 43}}, "undoped_conductivity_over_relaxation_time_1e18_per_ohm_m_s": {"300 K": 84, "600 K": 110, "900 K": 130}, "undoped_conductivity_over_relaxation_time_by_axis_1e18_per_ohm_m_s": {"a": {"300 K": 120, "600 K": 160, "900 K": 190}, "c": {"300 K": 14, "600 K": 15, "900 K": 14}}, "undoped_carriers_of_each_sign_per_cm3": {"300 K": 2.1e+20, "600 K": 3e+20, "900 K": 4.1e+20}, "fermi_level_below_the_valence_band_top_eV": {"300 K": [0.07, 0.07, 0.08, 0.2], "600 K": [0.07, 0.07, 0.08, 0.2], "900 K": [0.06, 0.06, 0.08, 0.19]}, "conductivity_mass_in_electron_masses": {"300 K": [0.54, 0.54, 0.53, 0.39], "600 K": [0.46, 0.46, 0.46, 0.45], "900 K": [0.47, 0.47, 0.47, 0.49]}, "seebeck_mass_in_electron_masses": {"300 K": [2.2, 2.2, 2.3, 1.8], "600 K": [2.0, 2.0, 2.0, 1.6], "900 K": [1.7, 1.7, 1.7, 1.4]}, "highest_power_factor_over_relaxation_time_1e10_W_per_m_K2_s": {"300 K": 15, "600 K": 2.8}, "doping_at_that_power_factor_per_cm3": {"300 K": 9e+20, "600 K": 1e+21}, "seebeck_coefficient_at_that_power_factor_microvolt_per_K": {"300 K": 48, "600 K": 19}, "overlap_of_these_bands_eV": 0.12}, "structure": {"cell": {"a": 4.614, "c": 23.257}, "sites": [["Sr", "4e", 0, 0, 0.1143], ["Cd", "4d", 0, 0.5, 0.25], ["Bi", "4c", 0, 0.5, 0], ["Bi", "4e", 0, 0, 0.3347]], "relaxed_in": "r²SCAN+rVV10", "starting_structure": "a calculated one from the Materials Project"}, "ground_state": {"method": "r²SCAN+rVV10", "program": "dft", "energy_above_hull_meV_per_atom": 0, "magnetic_order": "none"}, "notes_on_the_results": {"notes": ["The undoped crystal's own electrons and holes change the coefficient by 10 μV/K or more up to 10²⁰ per cm³ at 300 K, up to 10²¹ at 600 K and up to 10²¹ at 900 K, and the second set's often at heavier doping and lower temperature too. Those values, of which some even have their sign reversed, hang on the overlap, and on giving electrons and holes the same relaxation time. r²SCAN can close a real gap. HSE06 gives these bands no gap.", "The bands have an overlap of 0.12 eV, against an overlap of 0.33 eV without spin–orbit coupling. A narrow gap or an overlap can change much with the method, and these results with it.", "Within 0.3 eV of their top, the valence bands have maxima at a point near k = (0.08, 0.08, 1) (4 valleys), at a point near k = (0.19, 0.18, 0.99) (4 valleys, 0.07 eV lower), at Γ (one valley, 0.11 eV lower), at a point near k = (0.24, 0.15, 0.01) (8 valleys, 0.13 eV lower) and further off at other points. Here k is in the reciprocal axes of the conventional cell. Valleys with a barrier of under 15 meV between them count as one.", "If the real crystal has a gap, even HSE06 may leave it too narrow or closed, since the structure was relaxed without one, which can move the bonds that set it.", "The undoped values hang on the overlap, and the coefficient above all on the assumption that electrons and holes have the same relaxation time.", "The highest power factor is sought among the dopings of 10¹⁷ to 10²¹ per cm³ that give the coefficient the carriers' own sign, and leave the Fermi level within 0.5 eV of the overlap. At 600 K it is still rising at one of those limits. At 900 K there is no such doping. At 300 and 600 K its coefficient is under 100 μV/K in size, so the carriers' own conduction of heat would leave a poor thermoelectric."]}, "run_times": {"this_property": ["r²SCAN single point, 2 runs (8 atoms): 6 s (49 k-points) and 14 s (512 k-points) on 4 vCPUs (AMD EPYC).", "r²SCAN single point with band energies, 3 runs (8 atoms, 243 k-points): from 15 s (bands at 67 k-points) to 20 s (bands at 60 k-points) on 4 vCPUs (AMD EPYC), summing to 52 s.", "r²SCAN single point with band energies (8 atoms, 243 k-points, bands at 294 k-points): 9 s on 16 vCPUs (AMD EPYC).", "r²SCAN+SOC single point with band energies, 4 runs (8 atoms, 243 k-points): from 27 s (bands at 22 k-points) to 67 s (bands at 249 k-points) on 16 vCPUs (AMD EPYC), summing to 3.1 min.", "BoltzTraP2, band interpolation and Boltzmann transport (8 atoms, 7 bands, 590 irreducible k-points): 11 s on 4 vCPUs (AMD EPYC).", "BoltzTraP2, band interpolation and search for valleys (8 atoms, 7 bands, 590 irreducible k-points): 10 s on 4 vCPUs (AMD EPYC).", "Together these used 58 vCPU-minutes."]}}